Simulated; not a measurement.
{"step": "Si–Si + HF → Si–F + H–Si", "site": "a vacancy of O", "place": "5.1 Å into the amorphous SiO₂ from interface 1, β-Ga₂O₃(-201) under amorphous SiO₂", "stack": "amorphous SiO₂ on β-Ga₂O₃(-201)", "series": ["the reactions of one O vacancy (at O195, a vacancy of O) in a stack of amorphous SiO₂ on β-Ga₂O₃(-201), by the reagent", "the step Si–Si + HF → Si–F + H–Si, at the O vacancy of amorphous SiO₂ in a stack of amorphous SiO₂ on β-Ga₂O₃(-201), by its depth at interface 1, β-Ga₂O₃(-201) under amorphous SiO₂"], "model": "The clean cell has 249 atoms and is 10.6 × 10.6 Å in the plane. It repeats 14 Å of β-Ga₂O₃ and 13 Å of amorphous SiO₂, with no vacuum. The periodic stack has 14 Å of β-Ga₂O₃(-201), at its own lattice, and 13 Å of amorphous SiO₂, with two abrupt interfaces and no hydrogen. The glass was melted and quenched between the crystal's faces, with springs to keep the crystal whole, on the learned potential NEP89, and then annealed on the learned potential PET-MAD, while a restraint kept the layers from polarising along the normal. This one was chosen from 8 that r²SCAN relaxed, by their energies, gaps, built-in fields and odd coordinations. r²SCAN aged it by keeping whichever of 210 local disturbances lowered it, and relaxed its atoms and its period. In r²SCAN its highest filled orbital is a tail state, mostly on one O atom. It is one model of many possible local structures. In HSE06 the clean stack has filled states on O up to 0.4 eV over the crystal's valence edge, which can take a hole from a defect.", "method": "Plane-wave PAW DFT in our DFT code, with waves that fade out about a cutoff of 510 eV and end at 561, the one k-point (¼, ¼, ¼) and 0.01 eV of Gaussian smearing. A model of springs sketched routes for this step, with its possible partners and the sides from which they meet. A learned potential followed those, and proposed 4 routes. The meta-GGA r²SCAN took a single point at each one's top, and relaxed the ends of each, with all atoms free in a fixed lattice. It ran a climbing-image nudged elastic band of five inner images on 2 of them, and the one with about the lowest top is given, with a preference for the named bonds and for low ends. The screened hybrid HSE06 then relaxed that route's ends and band again. The values in the double range-separated hybrid HISS are single points on HSE06's structures. The values in r²SCAN+rVV10 and the GGA RPBE are single points on r²SCAN's structures. The periodic images of each stage's fitted dipole are removed by this study's own model of layered dielectrics. Every functional's start, top and end were solved with a search for lower electronic states. This is one step at one site of one model, and another mechanism can be lower. The energies have no vibrations, tunnelling or temperature.", "known_errors": "Against 10 measured activation energies of H₂'s reaction with dangling bonds and of the H's loss, with zero-point terms, HSE06 was 0.35 eV off on average (16% of their size). That missed our marks, but beat predicting no change between like cases. The others' mean misses were: HISS 0.36 eV (17%), r²SCAN 0.39 eV (18%). At the Si and Ge of a channel, its barriers counted from H₂ in the gas were on average 0.33 eV too low (21%), and its energies to free an H atom 0.48 eV too high (18%). Some of the measured barriers count from H₂ dissolved in the oxide, which could move that first error by 0.1 eV (6%) either way. Those are all in Si, SiGe, SiC or SiO₂, and no other material's, passivant's or step's energy was checked. In 162 cases drawn at random, a wider search from another seed found a top over 0.1 eV lower in r²SCAN for 11, by up to 1.05 eV (65% of its barrier). In 124 cases, VASP's r²SCAN barrier on the same structures differed by 0.01 eV on average (0.9%). A site alone was relaxed once from the clean stack's structure, with no search for lower forms. ", "notes": ["In HSE06 and r²SCAN the program warned that an end may lie above its minimum, which would make the barrier from it too low."], "conventions": "The reaction energy is the end's less the start's. Each is this route's own local minimum, with the reactants or the products side by side, and their lowest form can lie well under it. Atoms keep their numbers in the clean stack, but for added ones and the site's own H, which follow those, and z runs across the layers. Each near atom is given in one periodic image, so a bond may cross the cell's edge. An IAO charge is an atom's charge in our DFT code's intrinsic atomic orbitals.", "bonds_in_HSE06": {"broken": ["Si155–Si162", "F250–H251"], "formed": ["Si155–F250", "Si162–H251"]}, "barrier_eV": {"HSE06": 1.4, "HISS": 1.58, "r²SCAN": 1.31, "r²SCAN+rVV10": 1.33, "RPBE": 1.07}, "reverse_barrier_eV": {"HSE06": 3.0, "HISS": 3.3, "r²SCAN": 2.97, "r²SCAN+rVV10": 2.96, "RPBE": 2.57}, "reaction_energy_eV": {"HSE06": -1.6, "HISS": -1.72, "r²SCAN": -1.65, "r²SCAN+rVV10": -1.63, "RPBE": -1.5}, "eV over the neutral site alone and HF in the gas": {"start": {"HSE06": 0.26, "HISS": 0.19, "r²SCAN": 0.02, "r²SCAN+rVV10": -0.15, "RPBE": 0.68}, "top": {"HSE06": 1.66, "HISS": 1.77, "r²SCAN": 1.34, "r²SCAN+rVV10": 1.18, "RPBE": 1.75}, "end": {"HSE06": -1.34, "HISS": -1.53, "r²SCAN": -1.63, "r²SCAN+rVV10": -1.78, "RPBE": -0.82}}, "agreement_of_the_functionals": {"spread_of_the_barrier": "0.51 eV, or 36% of HSE06's barrier", "all_give_the_reaction_energy_one_sign": true}, "paths": {"HSE06": {"distance_along_it_angstrom": [0.0, 0.37, 1.7, 3.42, 4.86, 6.41, 8.08], "uncorrected_energy_eV": [0.0, 0.04, 0.28, 1.4, -1.05, -1.51, -1.6], "lengths_angstrom": {"Si155–Si162": [2.44, 2.44, 2.47, 2.79, 3.47, 3.73, 3.65], "Si155–F250": [3.07, 3.04, 2.78, 2.05, 1.6, 1.58, 1.57], "Si162–H251": [3.42, 3.48, 2.96, 1.86, 1.42, 1.43, 1.44], "F250–H251": [0.94, 0.93, 0.93, 1.1, 1.8, 1.95, 2.08]}}, "r²SCAN": {"distance_along_it_angstrom": [0.0, 1.33, 2.56, 4.53, 6.0, 7.85, 9.37], "uncorrected_energy_eV": [0.0, -0.02, 0.19, 1.31, -1.11, -1.59, -1.65], "lengths_angstrom": {"Si155–Si162": [2.44, 2.43, 2.46, 2.78, 3.47, 3.7, 3.64], "Si155–F250": [3.09, 3.08, 2.87, 2.11, 1.6, 1.58, 1.58], "Si162–H251": [3.46, 3.58, 3.15, 1.84, 1.42, 1.43, 1.44], "F250–H251": [0.94, 0.94, 0.93, 1.14, 1.79, 2.01, 2.11]}}}, "hydrogen's_vibrations_in_r²SCAN": {"moving_atoms_with_all_others_held": ["H251"], "harmonic_modes_per_cm": {"start": [593, 720, 3513], "top": ["535i", 853, 1537], "end": [911, 1054, 2444]}, "zero_point_energy_to_add_eV": {"barrier": {"H": -0.151, "D": -0.107}, "reverse_barrier": {"H": -0.125, "D": -0.088}, "reaction_energy": {"H": -0.026, "D": -0.018}}}, "rates": {"about": "Estimates as (kT/h) exp(−barrier/kT), with any zero-point term above, and with no entropy or tunnelling. They are for atoms that already lie as at that end, so the supply of a reactant isn't in them. A barrier under 0.15 eV has none, nor has a path with no top between its ends, or an end that is held or that lies over a dip. The isotope ratio is from the harmonic partition functions of the modes above. An error of 0.1 eV is a factor of 18 at 125 °C, and of 6 at 400 °C.", "forward at 125 °C": {"log10_per_second": {"HSE06": -2.9, "HISS": -5.2, "r²SCAN": -1.8, "r²SCAN+rVV10": -2.0, "RPBE": 1.3}, "spread_in_decades": 6.5, "rate_over_that_with_D_for_every_moving_H": 4.1}, "forward at 400 °C": {"log10_per_second": {"HSE06": 3.8, "HISS": 2.4, "r²SCAN": 4.5, "r²SCAN+rVV10": 4.3, "RPBE": 6.3}, "spread_in_decades": 3.9, "rate_over_that_with_D_for_every_moving_H": 2.5}, "reverse at 125 °C": {"log10_per_second": {"HSE06": -23.5, "HISS": -27.3, "r²SCAN": -23.1, "r²SCAN+rVV10": -23.0, "RPBE": -18.0}, "spread_in_decades": 9.3, "rate_over_that_with_D_for_every_moving_H": 3.0}, "reverse at 400 °C": {"log10_per_second": {"HSE06": -8.4, "HISS": -10.6, "r²SCAN": -8.2, "r²SCAN+rVV10": -8.1, "RPBE": -5.2}, "spread_in_decades": 5.4, "rate_over_that_with_D_for_every_moving_H": 2.0}}, "electrons_in_HSE06": {"gap of β-Ga₂O₃, eV": 4.19, "start": {"iao_charges": {"F250": -0.5, "H251": 0.45, "Si162": 1.34, "Si155": 1.43}, "localised orbitals over the valence edge of β-Ga₂O₃": [{"eV": 0.16, "spin": "both", "filling": 1.0, "largest_shares": {"Si162": 0.2, "Si155": 0.19, "O187": 0.08, "O197": 0.07}}]}, "top": {"iao_charges": {"F250": -0.5, "H251": 0.22, "Si162": 1.34, "Si155": 1.65}, "localised orbitals over the valence edge of β-Ga₂O₃": [{"eV": 0.58, "spin": "both", "filling": 1.0, "largest_shares": {"H251": 0.23, "F250": 0.18, "Si162": 0.17, "Si155": 0.08}}, {"eV": 6.42, "spin": "both", "filling": 0.0, "largest_shares": {"Si155": 0.26, "H251": 0.16, "Si162": 0.12, "O197": 0.07}}]}, "end": {"iao_charges": {"F250": -0.54, "H251": -0.17, "Si162": 1.52, "Si155": 1.91}}}, "ends_in_HSE06": {"start": [{"atom": "F250", "bonds_angstrom": {"H251": 0.937}}, {"atom": "H251", "bonds_angstrom": {"F250": 0.937}}, {"atom": "Si162", "bonds_angstrom": {"O192": 1.616, "O187": 1.629, "O209": 1.656, "Si155": 2.439}, "bond_angles_degrees": [101.5, 102.0, 102.2, 103.9, 105.1, 138.6]}, {"atom": "Si155", "bonds_angstrom": {"O201": 1.611, "O234": 1.628, "O197": 1.645, "Si162": 2.439}, "bond_angles_degrees": [98.4, 100.8, 103.8, 109.1, 111.2, 132.2]}], "end": [{"atom": "F250", "bonds_angstrom": {"Si155": 1.574}}, {"atom": "H251", "bonds_angstrom": {"Si162": 1.438}}, {"atom": "Si162", "bonds_angstrom": {"H251": 1.438, "O192": 1.608, "O187": 1.615, "O209": 1.636}, "bond_angles_degrees": [106.5, 107.6, 109.1, 109.9, 111.3, 112.5]}, {"atom": "Si155", "bonds_angstrom": {"F250": 1.574, "O201": 1.585, "O234": 1.61, "O197": 1.618}, "bond_angles_degrees": [102.1, 102.8, 103.5, 107.2, 118.5, 123.8]}]}, "near_atoms_in_HSE06_angstrom": {"start": {"H251": [-0.28, -1.5, 1.49], "F250": [0.29, -0.77, 1.61], "Si162": [-0.8, -0.03, -1.56], "Si155": [1.45, 0.61, -0.88], "O209": [-2.2, -0.59, -0.86], "O248": [-1.61, 2.11, 0.16], "O234": [1.4, 2.23, -0.81], "O226": [-2.33, -0.08, 1.64], "O231": [-1.48, -2.39, 0.74], "O201": [2.32, 0.28, 0.44], "Si154": [-2.61, -1.24, 0.57], "O187": [-1.32, 1.34, -2.28], "O192": [-0.52, -1.06, -2.76], "O197": [2.25, 0.15, -2.24], "Si183": [-2.28, 1.54, 1.53], "Si164": [-1.65, 2.64, -1.38], "O221": [0.6, -3.3, -0.64], "Si170": [-0.93, -3.62, -0.18], "Si179": [3.28, 0.5, 1.72], "O229": [2.49, 0.24, 3.14], "Si159": [1.13, 3.49, -1.77], "O191": [2.26, -2.28, 2.82], "O216": [0.44, -1.27, 4.33], "Si151": [1.99, -1.11, 3.87], "Si156": [3.1, -0.8, -3.24], "O230": [-0.54, -3.4, 3.02], "Si181": [-1.43, -1.49, -4.02], "O228": [1.93, 3.15, -3.14], "O219": [3.98, -1.75, -2.31], "O205": [-2.69, -2.37, -3.47], "Si176": [-0.52, -2.59, 4.43], "O227": [-1.9, -0.24, -4.91]}, "top, those over 0.1 Å from the start": {"H251": [0.0, 0.0, 0.0], "F250": [0.46, 0.27, 0.96], "Si162": [-0.94, -0.07, -1.6], "Si155": [1.62, 0.58, -0.7], "O209": [-2.38, -0.56, -0.95], "O234": [1.42, 2.18, -0.72], "O231": [-1.42, -2.33, 0.61], "O201": [2.8, 0.24, 0.34], "O197": [2.14, 0.04, -2.16], "Si179": [3.46, 0.52, 1.8], "O216": [0.37, -1.19, 4.19], "O228": [1.99, 3.04, -3.08]}, "end, those over 0.1 Å from the start": {"H251": [-0.63, 0.11, -0.47], "F250": [1.26, -0.75, -0.65], "Si162": [-1.52, -0.05, -1.59], "Si155": [2.01, 0.61, -0.92], "O209": [-2.91, -0.68, -0.99], "O248": [-1.59, 2.25, 0.14], "O234": [1.14, 1.96, -1.05], "O226": [-2.27, -0.05, 1.48], "O231": [-1.46, -2.28, 0.46], "O201": [2.81, 0.86, 0.43], "Si154": [-2.72, -1.27, 0.52], "O187": [-1.82, 1.36, -2.31], "O192": [-0.82, -1.02, -2.67], "O197": [2.72, 0.35, -2.35], "Si164": [-1.77, 2.7, -1.41], "O221": [0.64, -3.45, -0.68], "Si179": [3.5, 0.63, 1.86], "Si159": [1.06, 3.35, -1.86], "O216": [0.4, -1.19, 4.23], "Si156": [3.32, -0.86, -3.26], "O230": [-0.63, -3.34, 2.99], "O219": [4.0, -1.86, -2.21], "O205": [-2.7, -2.52, -3.61], "O227": [-1.88, -0.31, -4.98]}}, "other_routes_in_r²SCAN": ["Its top lies 1.78 eV under the given one's, and in it Si155–F250 also breaks, Si162–H251 also breaks, Si155–Si162 doesn't change as named and F250–H251 doesn't change as named."], "run_times": ["r²SCAN relaxation in our DFT code (249 atoms): 51 s on 16 vCPUs (AMD EPYC).", "r²SCAN single point with a search for lower states in our DFT code, 2 runs (248 to 249 atoms): 101 to 199 s each on 16 vCPUs (AMD EPYC).", "sketches of the reaction's routes from a model of springs: 5 s on 2 vCPUs (Intel Xeon).", "searches for saddles and their ends with a learned potential, and not DFT (250 atoms): 92 s on one shared H100.", "r²SCAN single point in our DFT code, 4 runs (250 atoms): 37 to 103 s each on 16 vCPUs (AMD EPYC, Intel Xeon).", "r²SCAN relaxation of a reaction's end in our DFT code, 3 runs (248 to 250 atoms): 90 to 146 s each on 16 vCPUs (AMD EPYC, AMD EPYC 9755, Intel Xeon 6975P-C).", "r²SCAN relaxation of a reaction's end in our DFT code, 6 runs (250 atoms): 11 to 12 s each on one H100.", "r²SCAN elastic band in our DFT code, 2 runs (250 atoms): 37 to 47 s each on one H100.", "r²SCAN single point with a search for lower states in our DFT code, 3 runs (250 atoms): 12 s each on one H100.", "HSE06 relaxation in our DFT code (249 atoms): 293 s on 16 vCPUs (AMD EPYC).", "HSE06 single point with a search for lower states in our DFT code (249 atoms): 37 s on one H200.", "HSE06 relaxation of a reaction's end in our DFT code, 3 runs (248 to 250 atoms): 14 to 15 s each on one H100.", "HSE06 elastic band in our DFT code (250 atoms): 118 s on one H100.", "HSE06 single point with a search for lower states in our DFT code, 3 runs (250 atoms): 36 to 37 s each on one H100.", "HSE06 single point with a search for lower states in our DFT code (248 atoms): 913 s on 32 vCPUs (Intel Xeon).", "HISS single point with a search for lower states in our DFT code, 4 runs (249 to 250 atoms): 51 to 61 s each on one H100.", "HISS single point with a search for lower states in our DFT code (248 atoms): 656 s on 32 vCPUs (AMD EPYC).", "RPBE single point with a search for lower states in our DFT code, 3 runs (250 atoms): 10 to 11 s each on one H100.", "RPBE single point with a search for lower states in our DFT code, 2 runs (248 to 249 atoms): 150 to 153 s each on 16 vCPUs (AMD EPYC, Intel Xeon).", "r²SCAN+rVV10 single point with a search for lower states in our DFT code, 3 runs (250 atoms): 12 s each on one H100.", "r²SCAN+rVV10 single point with a search for lower states in our DFT code, 2 runs (248 to 249 atoms): 120 to 170 s each on 16 vCPUs (AMD EPYC, Intel Xeon).", "r²SCAN displacements of hydrogen in our DFT code, 3 runs (250 atoms): 273 to 311 s each on 16 vCPUs (Intel Xeon 6975P-C)."]}